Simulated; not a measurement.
{"formula": "S", "space_group": "P2/c", "property": "effective masses", "method": {"name": "r²SCAN+rVV10 without spin–orbit coupling or phonons, as the bare bands' conductivity masses, averaged over each edge's carriers at 300 K", "program": "The DFT code and BoltzTraP2 26.3.1", "known_error": "We have no test on crystals of molecules, whose masses depend strongly on the functional, and whose real carriers often hop as small polarons."}, "notes": ["A carrier's mass is the harmonic mean over directions.", "The distance to the next band is the least at one k-point, among the states within 0.1 eV of the edge.", "Values are capped at 50 mₑ. A heavier mass is only rough, and the interpolation's noise can make it far too light.", "Coordinates of k are in the reciprocal axes of the conventional cell.", "The remaining notes are on the crystal's structure and ground state.", "In a crystal of molecules, the gap in r²SCAN+rVV10 was typically 35 to 45% narrower than by G₀W₀ in our tests."], "structure": {"cell": {"a": 8.134, "b": 13.101, "c": 9.065, "beta": 122.42}, "sites": [["S", "4g", 0.0807, 0.2061, 0.3844], ["S", "4g", 0.1501, 0.1266, 0.8228], ["S", "4g", 0.1844, 0.4205, 0.6631], ["S", "4g", 0.247, 0.0293, 0.0315], ["S", "4g", 0.2545, 0.443, 0.2941], ["S", "4g", 0.3129, 0.1086, 0.4677], ["S", "4g", 0.3497, 0.3445, 0.1784], ["S", "4g", 0.4146, 0.3215, 0.8016]], "relaxed_in": "r²SCAN+rVV10", "starting_structure": "a measured one from the Crystallography Open Database"}, "values": {"electron_mass_mₑ": 2.2, "electron_masses_by_direction_mₑ": {"at 15° from the normal to the bc plane": 1.5, "along b": 2.2, "at 15° from c": 4.2}, "electron_density_of_states_mass_mₑ": 4.3, "effective_density_of_conduction_states_at_300_K_per_cm3": 2.2e+20, "conduction_bottom_at": "near k = (0.02, 0, 0.31)", "distance_to_the_next_conduction_band_eV": 0.0, "hole_mass_mₑ": 2.1, "hole_masses_by_direction_mₑ": {"at 9° from c": 0.81, "at 9° from the normal to the bc plane": 5.6, "along b": "over 50"}, "hole_density_of_states_mass_mₑ": 3.4, "effective_density_of_valence_states_at_300_K_per_cm3": 1.5e+20, "valence_top_at": "zone-boundary point k = (0.5, 0.5, 0)", "distance_to_the_next_valence_band_eV": 0.06}, "ground_state": {"method": "r²SCAN+rVV10", "program": "dft", "energy_above_hull_meV_per_atom": 4, "magnetic_order": "none"}, "notes_on_the_results": {"notes": ["Holes, whose edge lies at the zone-boundary point k = (0.5, 0.5, 0): 0.81 mₑ at 9° from c, 5.61 at 9° from the normal to the bc plane and 75 along b, with a harmonic mean of 2.10. Their density-of-states mass, with all bands and valleys, is 3.36 mₑ. At the edge's own wavevector, the next band lies 0.13 eV lower. Among the states within 0.1 eV of the edge, that vertical distance falls to about 0.06 eV.", "The remaining notes are on the crystal's structure and ground state.", "r²SCAN+rVV10 puts another form of this element lower, and its energy above the hull is measured from that."]}, "run_times": {"this_property": ["r²SCAN+rVV10 single point with band energies, 7 runs (32 atoms, 12 k-points): from 5 s (bands at 1 k-point) to 75 s (bands at 261 k-points) on 16 vCPUs, summing to 3.9 min.", "BoltzTraP2, band interpolation and Boltzmann transport (32 atoms, 8 bands, 500 irreducible k-points): 8 s on 4 vCPUs (AMD EPYC).", "Together these used 63 vCPU-minutes."]}}